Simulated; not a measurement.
{"formula": "(C10H10N2I)(PF6)", "space_group": "C2/m", "property": "refractive index and optical absorption", "method": {"name": "r²SCAN+rVV10 by independent particles, moved to HSE06's gap, without excitons, local fields, phonons or spin–orbit coupling", "program": "dft", "known_error": "In our tests on three crystals of molecules or rare-gas atoms the refractive index was 6 to 9% too high, partly because their relaxed cells are denser than the measured ones."}, "notes": ["If p, d or f levels of I form a band edge, spin–orbit coupling mixes them, which can shrink the spread between polarisations.", "The onsets rest on HSE06's gap, which is too narrow in such crystals, and leave out excitons, which lower a real edge and so take back much of that error, or reverse it. In our two tests, that gap lay 0.3 and 0.4 eV above the measured edge of absorption.", "Coordinates of k are in the reciprocal axes of the conventional cell.", "The remaining notes are on the crystal's structure and ground state.", "In a crystal of molecules, the gap in r²SCAN+rVV10 was typically 35 to 45% narrower than by G₀W₀ in our tests.", "With spin–orbit coupling a gap in r²SCAN+rVV10 is usually too narrow, so it needn't be nearer the real one than the gap without."], "caution": "Some of these results are doubtful; see the notes after them.", "structure": {"cell": {"a": 13.585, "b": 6.497, "c": 8.157, "beta": 105.55}, "sites": [["C", "4i", 0.17, 0, 0.4872], ["C", "4i", 0.1675, 0, 0.6565], ["C", "4i", 0.2636, 0, 0.4507], ["C", "4i", 0.2588, 0, 0.784], ["C", "4i", 0.3501, 0, 0.7391], ["H", "4i", 0.101, 0, 0.3835], ["H", "4i", 0.0956, 0, 0.6895], ["H", "4i", 0.2701, 0, 0.3213], ["H", "4i", 0.2596, 0, 0.9171], ["H", "4i", 0.4236, 0, 0.8322], ["P", "2a", 0, 0, 0], ["N", "4i", 0.3511, 0, 0.5754], ["I", "2d", 0, 0.5, 0.5], ["F", "4i", 0.1219, 0, 0.0883], ["F", "8j", 0.0153, 0.176, 0.8686]], "relaxed_in": "r²SCAN+rVV10", "starting_structure": "a measured one from the Crystallography Open Database"}, "values": {"refractive_index_at_long_wavelengths": 1.68, "electronic_permittivity": 2.81, "refractive_index_at_589_nm": 1.72, "refractive_index_at_589_nm_by_polarisation": {"along b": 1.48, "at 29° from c": 1.72, "at 14° from a": 1.92}, "birefringence_at_long_wavelengths": 0.39, "birefringence_at_589_nm": 0.437, "abbe_number": 25, "onset_of_direct_absorption_at_1_per_μm_eV": 4.67, "onset_above_band_gap_eV": 0.0, "onset_of_direct_absorption_at_10_per_μm_eV": 4.7, "direct_absorption_at_589_nm_per_μm": 0, "efficiency_of_an_ideal_solar_cell_0.5_μm_thick_by_direct_absorption_percent": 0.0}, "ground_state": {"method": "r²SCAN+rVV10", "program": "dft", "energy_above_hull_meV_per_atom": 203, "magnetic_order": "none"}, "notes_on_the_results": {"notes": ["Every transition is moved up by 0.87 eV, which makes the least direct gap 4.67 eV, as in HSE06. That is also its band gap.", "The transition across r²SCAN+rVV10's least direct gap, at the zone-boundary point k = (0, 0, 0.5), is allowed: its Kane energy 2|p|²/m is 1.82 eV, as a mean over polarisations.", "Some polarisation reaches 1 per μm at 4.67 eV, and at 5.26 eV all of them do, a spread of 0.58 eV. The first polarisation lies at 8° from a and the last at 30° from c, 84° apart.", "Up to 12 eV, the mean ε₂, smoothed by 0.1 eV, has 6 peaks, of which the lowest in energy and the most prominent are 1.6 at 5.0 eV, 4.3 at 5.8 eV, 9.5 at 6.4 eV and 2.2 at 7.1 eV.", "Spin–orbit coupling, which is left out, narrows the least direct gap by 0.11 eV, and may move the onsets by as much.", "The remaining notes are on the crystal's structure and ground state.", "Its volume ends 7% smaller than in the measured structure from which it began. The calculation leaves out thermal and zero-point expansion."]}, "run_times": {"this_property": ["HSE06 single point with band energies (30 atoms, 18 k-points, bands at 4 k-points): 22 s on 16 vCPUs (AMD EPYC).", "r²SCAN+rVV10 single point with independent-particle optics (30 atoms, 50 k-points, 142 bands, k·p interpolation between the k-points): 20 s on 16 vCPUs (AMD EPYC).", "r²SCAN+rVV10 single point with independent-particle optics (30 atoms, 50 k-points, 1 k-point for the optics, 49 empty bands): 17 s on 16 vCPUs (AMD EPYC).", "Together these used 16 vCPU-minutes."]}}